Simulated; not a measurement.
{"material": "amorphous Sn₆₉Zn₁₂Ga₁₀Al₉ oxide", "family": "amorphous oxide semiconductors", "design": {"base": "Sn", "second": "Zn", "second_percent": 12, "third": "Ga", "third_percent": 10, "fourth": "Al", "fourth_percent": 9}, "nominal_atomic_percent": {"Al": 3.23, "Ga": 3.59, "O": 64.09, "Sn": 24.78, "Zn": 4.31}, "method": "One cell of this glass, which learned potentials quenched from the melt and DFT then relaxed. One cell's values scatter about the glass's. Springs kept the hot anions from pairing. So fast a quench leaves more disorder than a real glass has, and the composition may really crystallise or unmix. VASP then calculated the cells in r²SCAN+rVV10 at one k-point, without spin. A cell counts as relaxed if no force is over 0.15 eV/Å. A learned potential proposes how the ions follow a strain or a field, and directions in which it slides are pinned. That can leave one cell's modulus a fifth too high. The moduli are Voigt's averages, an upper bound. Neighbours are counted within 1.32 times the cation's usual distance to its three nearest anions, and their means are over the cations. The mean bond length averages each kind of bond's median. The formation energy is from the elements' crystals and molecules, whose runs had their own cutoff and k-meshes, with no correction. The electrons' responses are plain r²SCAN's. The spectrum is of independent electrons on a finer mesh, with the empty bands raised by HSE06's shift. Tauc's line is fitted where α is 30,000 to 200,000 per cm, and no gap is given where it ends well below the cells' lowest transitions. The index is at 633 nm, from ε∞ in a finite field, with that spectrum's dispersion.", "check_against_measurements": {"summary": "Against measurements on dense films and bulk glasses of oxides and oxynitrides, this method's mean error, and its root-mean-square error in a change, were: density 1% low and 5% (45 cases); Young's modulus 18% low and 21% (29 cases); index 1% high and 3% (34 cases); dielectric constant κ 3% low and 37% (76 cases); Tauc gap 13% low and 23% (31 cases, and 1 with no value). Over amorphous materials of all sorts, they were 1% high and 2% for 50 bond lengths, and 1% high and 13% for 53 coordination numbers. No formation energy or thermal conductivity was compared.", "properties": {"density": {"bar": "met", "least_change_taken_as_resolved": "12%"}, "Young's modulus": {"bar": "missed, with an error in a change of 21% (23% among films), against a bar of 11% and 64% for predicting no change", "least_change_taken_as_resolved": "26%"}, "refractive index": {"bar": "missed, with an error in a change of 4.1% among films, against a bar of 3.5% and 19% for predicting no change", "least_change_taken_as_resolved": "7%"}, "dielectric constant κ": {"bar": "missed, with an error in a change of 37% (45% among films), against a bar of 15% and 90% for predicting no change", "least_change_taken_as_resolved": "57%"}, "mean bond length": {"bar": "missed, with an error in a change of 2.7% among films, against a bar of 2% and 22% for predicting no change", "least_change_taken_as_resolved": "4%"}, "mean coordination number": {"bar": "missed, with an error in a change of 13% (15% among films), against a bar of 10% and 69% for predicting no change", "least_change_taken_as_resolved": "17%"}}}, "atoms_in_the_cell": {"Al": 3, "Ga": 3, "O": 64, "Sn": 25, "Zn": 5}, "density_g_per_cm3": 6.123, "youngs_modulus_gpa": 115.659, "mean_coordination": 5.583, "mean_bond_length_angstrom": 2.033, "formation_energy_ev_per_atom": -1.832, "bulk_modulus_gpa": 97.411, "shear_modulus_gpa": 44.412, "failures": [], "structure_from_the_learned_potential": {"cubic_cell_side_angstrom": 10.786, "positions_angstrom": {"Al": [[8.625, 9.355, 4.638], [8.403, 6.039, 5.241], [4.456, 2.582, 1.312]], "Ga": [[4.658, 0.972, 9.198], [0.477, 4.42, 6.074], [7.807, 7.71, 2.531]], "O": [[8.39, 7.62, 4.392], [0.738, 7.917, 9.101], [9.138, 3.232, 1.068], [1.575, 5.32, 10.286], [4.709, 4.257, 5.843], [0.762, 6.008, 7.231], [5.97, 6.866, 8.829], [6.565, 5.957, 5.378], [9.989, 8.772, 6.236], [9.722, 5.978, 10.273], [0.946, 8.335, 4.013], [3.409, 2.407, 2.735], [10.529, 2.792, 4.072], [8.732, 5.953, 7.035], [5.812, 1.996, 4.403], [3.715, 1.4, 5.89], [3.741, 1.579, 0.053], [8.809, 8.129, 9.046], [3.764, 5.189, 8.124], [3.53, 8.525, 3.433], [2.152, 10.717, 3.973], [4.145, 6.588, 1.331], [10.253, 5.676, 4.801], [0.281, 2.557, 9.955], [10.497, 4.982, 2.148], [1.282, 7.697, 1.387], [9.615, 7.529, 2.094], [3.745, 6.759, 5.429], [0.167, 0.856, 6.277], [1.425, 3.203, 1.267], [6.657, 9.586, 10.003], [9.969, 10.465, 4.172], [4.281, 4.124, 0.4], [7.981, 0.82, 0.458], [5.117, 0.147, 2.36], [5.922, 7.301, 3.095], [8.176, 4.167, 5.037], [4.886, 4.717, 3.039], [2.134, 5.637, 2.974], [5.384, 8.25, 6.788], [9.222, 0.685, 8.501], [1.631, 10.608, 1.079], [1.986, 3.954, 5.108], [5.576, 0.039, 7.782], [6.225, 2.488, 1.523], [7.836, 10.624, 5.555], [3.971, 2.548, 8.349], [9.894, 9.641, 0.273], [2.213, 9.4, 6.587], [7.567, 9.626, 2.983], [1.5, 0.539, 9.039], [8.79, 3.539, 9.206], [9.94, 3.17, 6.713], [6.348, 4.514, 7.807], [6.694, 4.708, 10.535], [7.214, 7.111, 0.871], [7.413, 4.843, 2.781], [7.629, 2.133, 6.483], [6.107, 2.209, 9.526], [3.958, 10.07, 9.556], [1.438, 3.316, 7.554], [8.24, 1.858, 3.43], [5.03, 10.185, 4.884], [3.335, 7.859, 8.51]], "Sn": [[10.403, 7.777, 0.161], [3.82, 8.762, 5.651], [0.12, 1.758, 8.113], [7.628, 2.764, 10.663], [6.153, 0.8, 6.095], [0.706, 9.911, 5.38], [5.958, 5.634, 1.426], [3.181, 3.18, 6.588], [10.666, 4.268, 0.163], [5.298, 6.115, 6.914], [3.937, 6.488, 3.409], [1.869, 9.325, 2.465], [10.053, 7.393, 7.663], [0.306, 6.604, 3.169], [2.136, 6.328, 8.682], [3.955, 0.974, 3.95], [8.509, 10.179, 9.78], [8.177, 3.88, 7.361], [5.067, 3.983, 9.299], [1.749, 1.49, 0.094], [9.296, 1.468, 5.185], [7.076, 0.738, 2.253], [5.304, 8.791, 8.792], [6.18, 4.077, 4.452], [9.11, 3.743, 3.031]], "Zn": [[5.456, 9.143, 2.986], [1.648, 3.416, 3.242], [2.733, 5.268, 1.015], [2.215, 9.545, 8.753], [7.67, 6.585, 9.815]]}}, "structure_relaxed_by_dft": {"cubic_cell_side_angstrom": 10.772, "positions_angstrom": {"Al": [[8.629, 9.34, 4.65], [8.384, 6.027, 5.23], [4.445, 2.587, 1.321]], "Ga": [[4.645, 0.949, 9.208], [0.47, 4.421, 6.057], [7.801, 7.711, 2.528]], "O": [[8.385, 7.608, 4.391], [0.738, 7.917, 9.077], [9.126, 3.235, 1.07], [1.556, 5.336, 10.266], [4.709, 4.231, 5.841], [0.753, 6.014, 7.201], [5.944, 6.841, 8.847], [6.555, 5.935, 5.375], [9.98, 8.769, 6.204], [9.701, 5.991, 10.236], [0.946, 8.329, 4.005], [3.404, 2.41, 2.746], [10.528, 2.787, 4.058], [8.724, 5.941, 7.024], [5.808, 1.975, 4.392], [3.708, 1.393, 5.889], [3.736, 1.56, 0.076], [8.755, 8.147, 8.971], [3.751, 5.167, 8.111], [3.523, 8.514, 3.43], [2.141, 10.717, 3.958], [4.146, 6.573, 1.32], [10.227, 5.658, 4.783], [0.26, 2.549, 9.949], [10.487, 4.988, 2.129], [1.31, 7.69, 1.369], [9.619, 7.527, 2.089], [3.747, 6.74, 5.431], [0.17, 0.862, 6.268], [1.439, 3.223, 1.252], [6.637, 9.584, 10.0], [9.955, 10.463, 4.158], [4.263, 4.11, 0.388], [7.98, 0.812, 0.472], [5.104, 0.141, 2.357], [5.913, 7.286, 3.104], [8.165, 4.149, 5.033], [4.884, 4.701, 3.03], [2.131, 5.638, 2.983], [5.417, 8.229, 6.781], [9.218, 0.69, 8.49], [1.586, 10.609, 1.095], [1.987, 3.94, 5.105], [5.545, 0.016, 7.774], [6.215, 2.489, 1.53], [7.825, 10.61, 5.556], [3.963, 2.528, 8.346], [9.879, 9.623, 0.253], [2.209, 9.398, 6.571], [7.561, 9.621, 2.988], [1.513, 0.55, 9.02], [8.781, 3.544, 9.202], [9.926, 3.171, 6.702], [6.338, 4.51, 7.808], [6.69, 4.69, 10.531], [7.21, 7.113, 0.864], [7.423, 4.864, 2.783], [7.602, 2.133, 6.489], [6.105, 2.19, 9.51], [3.941, 10.022, 9.577], [1.437, 3.328, 7.568], [8.232, 1.867, 3.423], [5.019, 10.165, 4.888], [3.335, 7.836, 8.418]], "Sn": [[10.417, 7.769, 0.168], [3.83, 8.737, 5.674], [0.129, 1.766, 8.101], [7.619, 2.751, 10.654], [6.142, 0.788, 6.097], [0.714, 9.917, 5.357], [5.965, 5.633, 1.427], [3.172, 3.171, 6.589], [10.636, 4.273, 0.146], [5.289, 6.1, 6.913], [3.934, 6.477, 3.401], [1.878, 9.312, 2.459], [10.03, 7.398, 7.64], [0.311, 6.598, 3.169], [2.13, 6.316, 8.649], [3.947, 0.967, 3.951], [8.489, 10.163, 9.756], [8.164, 3.879, 7.356], [5.059, 3.967, 9.29], [1.742, 1.496, 0.096], [9.281, 1.477, 5.177], [7.062, 0.74, 2.264], [5.296, 8.766, 8.789], [6.17, 4.055, 4.446], [9.11, 3.749, 3.027]], "Zn": [[5.444, 9.126, 2.971], [1.644, 3.398, 3.241], [2.717, 5.241, 1.018], [2.205, 9.53, 8.727], [7.67, 6.574, 9.796]]}}, "run_times": ["melt and quench on the learned potential PET-MAD-S 1.6 (with VASP's single points, to correct its pressure), 6 runs (98 to 103 atoms): 1,542 to 6,762 s each on 16 vCPUs (AMD EPYC, Intel Xeon).", "r²SCAN+rVV10 relaxation in VASP, 6 runs (98 to 103 atoms): 493 to 1,695 s each on 16 vCPUs (AMD EPYC, Intel Xeon).", "r²SCAN response to a field in VASP, 4 runs (98 to 103 atoms): 1,292 to 3,215 s each on 16 vCPUs (AMD EPYC, Intel Xeon).", "r²SCAN+rVV10 force constants in VASP, 4 runs (98 to 103 atoms): 1,323 to 1,839 s each on 16 vCPUs (AMD EPYC, Intel Xeon).", "r²SCAN+rVV10 elastic constants in VASP, 6 runs (98 to 103 atoms): 2,128 to 3,401 s each on 16 vCPUs (AMD EPYC, Intel Xeon).", "HSE06 levels in VASP, 4 runs (98 to 103 atoms): 204 to 543 s each on 16 vCPUs (AMD EPYC, Intel Xeon).", "r²SCAN optical spectrum in VASP, 4 runs (98 to 103 atoms): 1,985 to 2,580 s each on 16 vCPUs (AMD EPYC, Intel Xeon)."]}